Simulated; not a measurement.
{"material": "amorphous P₁₅Ge₅Te₄₇S₃₃", "nominal_atomic_percent": {"Ge": 5.0, "P": 15.0, "S": 33.0, "Te": 47.0}, "how_its_cells_were_made": "A learned potential (a NEP) cooled 6 melts of about 100 atoms (starting temperature 1200 K) at 0.7 K/ps, under 0.3 GPa, and another, PET-MAD, annealed them. VASP, in r²SCAN+rVV10 without spin, then relaxed each glass's atoms and volume at 0 K. The melts were cooled under a load, which was chosen to bring six trial glasses near their measured densities. So fast a quench leaves more disorder than a real glass has, and the composition may really crystallise or unmix.", "caution": "Some of these results are doubtful; see the notes after them.", "cell": "Number 1 of 6. One cell's values scatter about the glass's.", "atoms_in_the_cell": {"Ge": 5, "P": 14, "S": 32, "Te": 46}, "structure": {"method": "A learned potential's quench, last relaxed in r²SCAN+rVV10 by our DFT code.", "cubic_cell_side_angstrom": 14.375, "positions_angstrom": {"Ge": [[9.99, 8.45, 1.07], [9.39, 11.35, 3.04], [8.55, 0.07, 4.57], [10.99, 13.44, 10.76], [11.49, 13.01, 5.47]], "P": [[10.13, 3.6, 11.47], [11.71, 3.56, 8.32], [8.68, 13.63, 10.26], [12.17, 6.41, 9.57], [9.69, 8.27, 4.54], [9.53, 10.34, 10.61], [10.07, 1.7, 12.8], [10.08, 6.76, 12.34], [6.43, 14.27, 7.11], [8.16, 0.71, 11.94], [8.12, 6.74, 13.43], [13.46, 12.45, 8.56], [10.0, 8.5, 7.85], [11.15, 2.23, 5.5]], "S": [[7.25, 8.47, 12.99], [9.44, 13.34, 6.29], [8.11, 11.79, 11.2], [6.56, 0.86, 5.21], [7.31, 5.01, 13.0], [9.26, 10.57, 0.93], [11.37, 11.27, 11.19], [5.6, 12.42, 6.37], [8.31, 9.87, 4.36], [8.64, 6.7, 1.14], [10.21, 2.28, 7.42], [11.01, 4.89, 12.93], [8.19, 13.21, 2.75], [13.87, 6.11, 8.34], [11.5, 11.86, 3.55], [12.18, 3.85, 5.2], [9.69, 1.98, 4.03], [12.28, 14.13, 9.03], [11.61, 0.27, 12.57], [10.0, 2.12, 0.33], [7.43, 14.15, 13.52], [12.52, 0.62, 5.16], [12.67, 11.62, 6.78], [11.17, 8.13, 13.51], [11.08, 8.89, 6.02], [11.16, 8.36, 3.02], [11.78, 2.83, 10.35], [9.41, 10.53, 8.45], [8.8, 6.58, 4.78], [11.67, 8.47, 9.16], [10.61, 5.41, 8.46], [7.19, 2.2, 11.05]], "Te": [[14.37, 5.28, 12.43], [2.71, 5.61, 1.83], [4.57, 10.32, 4.1], [5.1, 9.25, 1.57], [1.49, 1.34, 11.61], [2.64, 6.42, 4.7], [14.33, 0.13, 1.35], [4.22, 11.73, 12.43], [13.87, 6.4, 1.69], [2.71, 5.14, 13.13], [2.76, 2.53, 3.44], [6.76, 7.97, 9.64], [6.64, 3.93, 3.17], [5.95, 8.05, 6.98], [2.88, 0.11, 4.75], [14.35, 9.69, 12.61], [0.51, 12.41, 11.77], [4.74, 13.83, 10.23], [3.83, 5.06, 8.17], [5.43, 5.6, 10.39], [1.99, 10.57, 5.16], [4.29, 13.28, 2.44], [2.91, 10.88, 9.14], [6.93, 2.08, 1.15], [5.87, 11.64, 0.23], [3.63, 7.62, 12.23], [5.6, 10.98, 8.34], [14.34, 7.21, 4.28], [0.55, 12.89, 3.57], [14.32, 2.88, 14.14], [4.51, 1.24, 7.9], [2.18, 9.12, 14.21], [5.95, 5.35, 6.41], [0.19, 1.78, 7.45], [1.74, 8.89, 7.62], [5.47, 5.97, 1.81], [12.86, 10.72, 0.41], [1.26, 13.68, 7.98], [12.72, 3.93, 1.79], [4.28, 1.74, 11.69], [1.11, 7.09, 9.97], [1.93, 13.13, 14.04], [0.97, 3.24, 9.7], [4.24, 1.27, 0.98], [0.14, 10.18, 2.5], [1.69, 3.93, 5.78]]}}, "density": {"method": "The volume that VASP's r²SCAN+rVV10 gave after the learned potential's quench.", "known_error": "It was about 4% under the measured density in 32 chalcogenide glasses and films.", "g_per_cm3": 4.3}, "thermal_conductivity": {"method": "Calculated by the harmonic theory of Allen and Feldman, in r²SCAN+rVV10 without spin, by our plane-wave PAW DFT code. That relaxed the cell's atoms again at its volume, to 0.003 eV/Å, and found its force constants by perturbation theory, at 300 eV and Γ. They were interpolated to 4×4×4 wavevectors. The long-ranged forces of the Born charges are left out in this cell, where the filled and empty levels at that k-point, which may be a defect's, lie within 0.5 eV, and the levels there are smeared by 0.05 eV. A mode's diffusivity sums its couplings to the others by the heat flux, and we gave that sum's delta function a Gaussian's standard deviation of 0.43 meV, which is four spacings of the lower half of the modes. The modes have Bose–Einstein statistics, and the structure is frozen at every temperature. Anharmonicity, the long free paths of sound waves, any electrons' heat and a film's interfaces are left out.", "known_error": "It usually reads low, and it failed its check on changes. For about 35 chalcogenide glasses and films at room temperature, it gave a median of about 0.75 of the measured value, and 0.6 to 1.15 for eight in ten. Most bulk selenides read about 0.7, as did Ge₂Sb₂Te₅, the best-measured film, while one laboratory's films and two Te-rich glasses mostly read high. It followed the changes among bulk Ge–Ga–Se glasses, but among like tellurides it did worse than assuming none. Other temperatures are unchecked, and many such glasses soften or crystallise below 600 K.", "at_300_k_w_per_m_k": 0.157, "along_x_y_and_z_at_300_k_w_per_m_k": [0.112, 0.189, 0.169], "by_temperature_w_per_m_k": {"100 K": 0.14, "150 K": 0.149, "200 K": 0.153, "250 K": 0.155, "300 K": 0.157, "400 K": 0.158, "500 K": 0.159, "600 K": 0.159}}, "notes_on_the_results": {"caution": ["Some or all of this glass's cells have partly unmixed, into domains about as wide as a cell. So the values can depend on the cell's size, and needn't be a uniform glass's. "]}, "run_times": ["r²SCAN+rVV10 relaxation, perturbation theory and Allen–Feldman sums in our DFT code (97 atoms): 633 s on 16 vCPUs (AMD EPYC)."]}